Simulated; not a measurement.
{"guest": "C", "face": "Ir(211)", "about": "C in place of Ir, from the face inwards. That bears on whether it gathers at the face of a growing film of Ir, or is buried in it. The face was cut from the crystal with a = 3.86 Å. It has (111) terraces three atoms wide, between (100) steps.", "method": "Plane-wave PAW DFT in VASP 6.6.1, with its usual datasets at 450 eV. rev-vdW-DF2 made the structures, from the proposals of the learned potential PET-MAD. RPBE, BEEF-vdW and r²SCAN+rVV10 are single points on those, with all lengths scaled to each one's own lattice. The face is an ideal one, in a small cell with no other defect, and energies are electronic unless they say otherwise. The slab is Ir56, 10.1 Å thick with its lowest 16 atoms held, in a cell of 0.73 nm² by 23.7 Å. Its k-mesh is 3×3 for structures and 4×4 shifted for energies, which are extrapolated from a Gaussian smearing of 0.2 eV, and have a dipole correction. The slab's runs have no spin, and each state was tested for a magnet from one start in rev-vdW-DF2. Against rev-vdW-DF2's, lengths are +0.7% in RPBE, +0.6% in BEEF-vdW, -0.4% in r²SCAN+rVV10. The guest is counted from CH4 less 2 H2, in the gas, and the atom that it replaces from solid Ir.", "search": "One Ir atom was replaced in each of 4 of its planes. At each site, PET-MAD relaxed 32 starts up to 1.5 Å off the site, and DFT the lowest one or two that stayed within 2.4 Å of it and left the other atoms on theirs. Any structure in which whole planes of the film had slid was set aside, even if lower, since these values are for the unfaulted film. The guest may be lower between the atoms, on top of the face, or where a neighbour has filled the site, none of which is sought here, and nor is any barrier.", "known_errors": ["Our check against measurements, mostly quoted ones, had only lone atoms in pure metals, with no halogen and only two on a lattice site. It added the interstitials' zero-point energies. For the deepest H's energy against the enthalpy of solution in the bulk, in 14 cases (H), rev-vdW-DF2 was off by a mean 0.11 eV (24% of their mean size), and by 21% in the changes between them, which met our mark. The first figure is 42% in RPBE, 52% in BEEF-vdW and 23% in r²SCAN+rVV10. For the face's state against the deepest, beside the enthalpy of segregation, in 15 cases (C, S, Si and H), rev-vdW-DF2 was off by a mean 0.29 eV (23% of their mean size), and by 56% in the changes between them, which missed our mark. The first figure is 25% in RPBE, 25% in BEEF-vdW and 30% in r²SCAN+rVV10. Those on a lattice site were off by 0.70 eV (50%) and 0.75 eV (79%), against measurements that we had marked beforehand as weak.", "In random samples, the differences between a case's states and tops moved by a mean 0.01 eV (1% of their mean size) and at most 0.10 eV, in 174 cases, with two more k-points each way in rev-vdW-DF2. Lone atoms' formation energies then moved by a mean 0.01 eV (1% of their mean size) and at most 0.14 eV, in 171 cases. The Bader charges' grid wasn't tested.", "Our DFT code, a second code with its own datasets, differed on the energies between states and tops by a mean 0.02 eV (1% of their mean size) and at most 0.14 eV, in 122 cases, and in r²SCAN+rVV10 by a mean 0.02 eV (1% of their mean size) and at most 0.15 eV, in 122 cases. It didn't repeat the formation energies.", "On lattice sites, a larger slab moved those differences in rev-vdW-DF2 by a mean 0.11 eV (13% of their mean size) and at most 0.53 eV, in 18 cases, and the formation energies by a mean 0.09 eV (5% of their mean size) and at most 0.59 eV, in 20 cases.", "Between the atoms, a larger slab moved those differences in rev-vdW-DF2 by a mean 0.08 eV (4% of their mean size) and at most 0.37 eV, in 9 cases, and the formation energies by a mean 0.05 eV (4% of their mean size) and at most 0.20 eV, in 9 cases.", "With three times the starts, on the same potential, 1 of 119 states and 1 of 15 tops were new or over 0.05 eV lower."], "sites": [{"site_under_the_outermost_atoms_Å": 0.0, "the_guest_lies": "beside or over the vacancy, rather than in it", "formation_energy_eV": {"rev-vdW-DF2": 1.73, "RPBE": 2.01, "BEEF-vdW": 1.8, "r²SCAN+rVV10": 1.85, "range": "0.28 eV, 15% of their mean size", "signs": "agree"}, "energy_over_that_at_4.6_Å_eV": {"rev-vdW-DF2": -2.57, "RPBE": -2.31, "BEEF-vdW": -2.45, "r²SCAN+rVV10": -2.61, "range": "0.30 eV, 12% of their mean size", "signs": "agree"}, "in_rev-vdW-DF2": {"move_off_the_site_Å": 1.89, "height_over_the_clean_face's_outermost_atoms_Å": -0.43, "nearest_neighbours_Å": {"Ir": [1.96, 1.98, 2.04, 2.15]}, "bader_charge_e": -0.46, "largest_move_of_a_film_atom_Å": 0.09, "it_and_its_neighbours_Å": "C 0.00 0.00 -0.43; Ir -0.07 1.90 0.05; Ir -0.05 -1.76 -1.33; Ir 1.78 0.36 -1.38; Ir -0.92 0.70 -2.24"}}, {"site_under_the_outermost_atoms_Å": 0.7, "the_guest_lies": "beside or over the vacancy, rather than in it", "formation_energy_eV": {"rev-vdW-DF2": 3.36, "RPBE": 3.56, "BEEF-vdW": 3.31, "r²SCAN+rVV10": 3.59, "range": "0.28 eV, 8% of their mean size", "signs": "agree"}, "energy_over_that_at_4.6_Å_eV": {"rev-vdW-DF2": -0.94, "RPBE": -0.76, "BEEF-vdW": -0.94, "r²SCAN+rVV10": -0.87, "range": "0.18 eV, 21% of their mean size", "signs": "agree"}, "in_rev-vdW-DF2": {"move_off_the_site_Å": 1.71, "height_over_the_clean_face's_outermost_atoms_Å": -2.0, "nearest_neighbours_Å": {"Ir": [1.99, 1.99, 2.07, 2.07, 2.14]}, "bader_charge_e": -0.5, "largest_move_of_a_film_atom_Å": 0.16, "it_and_its_neighbours_Å": "C 0.00 0.00 -2.00; Ir 0.05 1.84 -1.24; Ir -1.79 -0.41 -1.24; Ir 0.03 -1.81 -3.00; Ir 1.78 0.33 -3.00; Ir -0.88 0.72 -3.82"}}, {"site_under_the_outermost_atoms_Å": 2.2, "the_guest_lies": "beside or over the vacancy, rather than in it", "formation_energy_eV": {"rev-vdW-DF2": 2.1, "RPBE": 2.13, "BEEF-vdW": 2.13, "r²SCAN+rVV10": 2.01, "range": "0.12 eV, 6% of their mean size", "signs": "agree"}, "energy_over_that_at_4.6_Å_eV": {"rev-vdW-DF2": -2.2, "RPBE": -2.19, "BEEF-vdW": -2.12, "r²SCAN+rVV10": -2.45, "range": "0.33 eV, 15% of their mean size", "signs": "agree"}, "in_rev-vdW-DF2": {"move_off_the_site_Å": 2.35, "height_over_the_clean_face's_outermost_atoms_Å": -0.29, "nearest_neighbours_Å": {"Ir": [1.99, 1.99, 2.01, 2.01]}, "bader_charge_e": -0.5, "largest_move_of_a_film_atom_Å": 0.07, "it_and_its_neighbours_Å": "C 0.00 0.00 -0.29; Ir -1.97 -0.18 -0.05; Ir -0.22 1.97 -0.05; Ir 1.62 0.47 -1.38; Ir -0.14 -1.68 -1.38"}}, {"site_under_the_outermost_atoms_Å": 4.6, "the_guest_lies": "beside or over the vacancy, rather than in it", "formation_energy_eV": {"rev-vdW-DF2": 4.3, "RPBE": 4.32, "BEEF-vdW": 4.25, "r²SCAN+rVV10": 4.46, "range": "0.21 eV, 5% of their mean size", "signs": "agree"}, "in_rev-vdW-DF2": {"move_off_the_site_Å": 2.23, "height_over_the_clean_face's_outermost_atoms_Å": -2.77, "nearest_neighbours_Å": {"Ir": [2.0, 2.02, 2.02, 2.02, 2.02]}, "bader_charge_e": -0.49, "largest_move_of_a_film_atom_Å": 0.37, "it_and_its_neighbours_Å": "C 0.00 0.00 -2.77; Ir 0.73 -0.59 -1.00; Ir -0.16 -1.71 -3.84; Ir -1.93 -0.25 -2.23; Ir 1.64 0.49 -3.84; Ir -0.14 1.94 -2.23"}}], "doubts": ["Some of these results are doubtful; see the notes after them."], "notes_on_the_results": {"doubts": ["The state at 0.7 Å isn't the lowest that was found. A structure with one of the film's atoms moved by over 1.5 Å lies 1.50 eV lower, in rev-vdW-DF2 on the structures' mesh, and such structures weren't sought for themselves."]}, "run_times": ["rev-vdW-DF2 single points on a crystal at several volumes in VASP (1 atoms): 359 s on 16 vCPUs (AMD EPYC).", "RPBE single points on a crystal at several volumes in VASP (1 atoms): 35 s on 16 vCPUs (AMD EPYC).", "BEEF-vdW single points on a crystal at several volumes in VASP (1 atoms): 226 s on 16 vCPUs (Intel Xeon).", "r²SCAN+rVV10 single points on a crystal at several volumes in VASP (1 atoms): 80 s on 16 vCPUs (AMD EPYC).", "a search with the learned potential PET-MAD, 5 runs (56 atoms): 47 to 95 s each on 16 vCPUs (AMD EPYC).", "rev-vdW-DF2 relaxation of a slab in VASP, with the learned potential PET-MAD choosing the steps, 10 runs (56 atoms): 662 to 3,004 s each on 16 vCPUs (AMD EPYC).", "rev-vdW-DF2 single point on a slab in VASP, with Bader's charges by critic2, 5 runs (56 atoms): 499 to 776 s each on 16 vCPUs (AMD EPYC, Intel Xeon).", "RPBE, BEEF-vdW and r²SCAN+rVV10 single points on a slab in VASP, 5 runs (56 atoms): 2,222 to 3,722 s each on 16 vCPUs (AMD EPYC, Intel Xeon).", "rev-vdW-DF2 test for spin in VASP, 5 runs (56 atoms): 1,479 to 2,268 s each on 16 vCPUs (AMD EPYC, Intel Xeon).", "rev-vdW-DF2 relaxation of a molecule, and its single points in four functionals, in VASP, 2 runs (2 to 5 atoms): 132 to 153 s each on 16 vCPUs (AMD EPYC)."]}